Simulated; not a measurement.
{"formula": "Cs3IrH6", "space_group": "Fm-3m", "property": "relaxed structure and formation energy", "method": {"name": "r²SCAN", "program": "dft", "known_error": "On compounds other than oxides and halides in our tests, it missed measured formation enthalpies by 0.06 eV per atom and volumes by 1.6% on average. Its competing phases and elements may have used any of our builds. Put on one zero, their energies agreed within 0.13 meV per atom in nine of ten, but about one magnetic run in fifty ended in another state."}, "notes": ["A learned potential took the relaxation's first steps, and DFT finished it. No distortion of lower symmetry was looked for, except any that an order of spins or orbitals brings, so the crystal may be unstable against one.", "The values with spin–orbit coupling rest on a further run, with no atom moved. All the others leave it out.", "The hull is built from a list of measured and predicted phases of these elements, in the same method. Most of those were relaxed by a learned potential and then loosely by DFT, which in a few left the potential's cell as it was.", "In our tests the cohesive energies of 22 transition metals missed by 0.4 eV per atom on average, and a compound carries its elements' errors in proportion.", "The formation energy leaves out zero-point energy, which matters with so much hydrogen.", "A label such as Cs1 counts that element's sites, in the structure's order.", "The formation energy is relative to bcc Cs, fcc Ir and H₂ molecules.", "Our list of phases has no other structure of this formula, so none was compared.", "The gap in r²SCAN is typically 20 to 30% too narrow, by our tests.", "With spin–orbit coupling a gap in r²SCAN is usually too narrow, so it needn't be nearer the real one than the gap without."], "values": {"formation_energy_eV_per_atom": -0.442, "energy_above_hull_meV_per_atom": 0, "cohesive_energy_eV_per_atom": 2.76, "band_gap_eV": 3.21, "gap_is_direct": true, "least_direct_gap_eV": 3.21, "density_g_per_cm3": 5.27, "volume_Å3_per_atom": 18.82, "magnetic_order": "none", "formation_energy_with_spin_orbit_eV_per_atom": -0.442, "band_gap_with_spin_orbit_eV": 2.85, "least_direct_gap_with_spin_orbit_eV": 2.85, "dimensions_of_bonding": 3, "is_polar": false, "nearest_neighbours_Å": {"Ir–H": 1.68, "Cs–H": 2.87}, "neighbours": {"Cs1": "6 H at 2.87 Å [CsH₆ octahedron]", "Cs2": "12 H at 3.27 Å", "Ir": "6 H at 1.68 Å [IrH₆ octahedron]", "H": "1 Ir at 1.68 Å and 5 Cs (1 at 2.87 and 4 at 3.27 Å)"}, "shortest_distances_of_other_pairs_Å": {"Cs–Cs": 3.94, "Cs–Ir": 3.94}, "lowest_mixture_of_other_formulas": [{"formula": "Cs4IrH6", "space_group": "Im-3m", "share_of_atoms": 0.6, "formation_energy_eV_per_atom": -0.356, "structure_is_from": "Alexandria"}, {"formula": "Cs2IrH7", "space_group": "Cm", "share_of_atoms": 0.273, "formation_energy_eV_per_atom": -0.376, "structure_is_from": "our own calculations"}, {"formula": "Cs3Ir2H9", "space_group": "P6_3/mmc", "share_of_atoms": 0.127, "formation_energy_eV_per_atom": -0.396, "structure_is_from": "Alexandria"}], "energy_above_that_mixture_meV_per_atom": -76}, "structure": {"cell": {"a": 9.097}, "sites": [["Cs", "4a", 0, 0, 0], ["Cs", "8c", 0.25, 0.25, 0.25], ["Ir", "4b", 0.5, 0.5, 0.5], ["H", "24e", 0.3155, 0, 0]], "relaxed_in": "r²SCAN", "before_relaxation": {"source": "a calculated one from the Alexandria database", "space_group": "Fm-3m", "cell": {"a": 9.102}, "sites": [["Cs", "4a", 0, 0, 0], ["Cs", "8c", 0.25, 0.25, 0.25], ["Ir", "4b", 0.5, 0.5, 0.5], ["H", "24e", 0.3139, 0, 0]]}}, "notes_on_the_results": {"notes": ["The relaxed crystal is itself among the listed phases, one from OQMD.", "No moments survive from a start with parallel spins.", "The band gap is direct, at Γ."]}, "run_times": {"relaxation_and_ground_state": ["The learned potential PET-MAD, first guess at the structure, which DFT may not use (10 atoms): 17 s on 4 vCPUs (Intel Xeon).", "r²SCAN single point, 3 runs (10 atoms): from 3 s (3×3×3 k-mesh) to 5 s (6×6×6 k-mesh) on 4 vCPUs (AMD EPYC), summing to 13 s.", "r²SCAN relaxation (10 atoms, 4×4×4 k-mesh, 5 steps): 8 s on 4 vCPUs (AMD EPYC).", "r²SCAN single point with band energies, 2 runs (10 atoms, 4×4×4 k-mesh): 5 s (bands at 32 k-points) and 5 s (bands at 2 k-points) on 4 vCPUs (AMD EPYC).", "r²SCAN+SOC single point with band energies (10 atoms, 3×3×3 k-mesh, bands at 6 k-points): 12 s on 4 vCPUs (AMD EPYC).", "r²SCAN+SOC single point with band energies (10 atoms, 3×3×3 k-mesh, with a search for the band edges over many further k-points): 5 s on 16 vCPUs (Intel Xeon).", "Together these used 5.3 vCPU-minutes."]}}